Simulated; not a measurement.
{"title": "In in place of Ga, by its depth in GaN(000-1)-2×2 with Ga adatoms", "sort": "surface segregation", "process": "epitaxy on GaN from the vapour, or its doping, pretreatment or contamination", "equation": "In (deep) + Ga (shallow) → In (shallow) + Ga (deep)", "surface": "GaN(000-1)-2×2 with Ga adatoms: the face that ends in N, with one adatom over a hollow and one rest atom in each 2×2 unit. It is clean.", "series": [{"series": "surface segregation, as the face changes (dopant: In; its sublattice: cation sites; crystal: GaN; cover: none)", "what_changes": "the face", "here": "(000-1)-2×2 with metal adatoms"}, {"series": "surface segregation, as the dopant changes (its sublattice: cation sites; crystal: GaN; face: (000-1)-2×2 with metal adatoms; cover: none)", "what_changes": "the dopant", "here": "In"}, {"series": "surface segregation, as the crystal changes (dopant: In; its sublattice: cation sites; face: (000-1)-2×2 with metal adatoms; cover: none)", "what_changes": "the crystal", "here": "GaN"}], "method": {"slab": "The slab has 10 atomic layers, and was built at the bulk's r²SCAN+rVV10 lattice constants. Its lowest two layers are held, as is the underside's ending of H on three dangling bonds in four and NH₃ on the fourth. The top's reconstruction and cover were chosen, and weren't tested against others. The dopant was relaxed from the lattice's sites. No other form, such as an interstitial, was searched for. For this record DFT relaxed all but the 45 held atoms of the slab's 144 (Ga₆₂InN₆₃H₁₈), in a periodic cell of 11.01 by 11.01 Å at 120° (1.05 nm²) that is 27.5 Å high.", "dft": "Plane-wave PAW DFT in our DFT code, with a cutoff of 510 eV (around which the plane waves fade out), a 2×2 mesh of k-points shifted from Γ by 0.5 and 0.5 of a step, Gaussian smearing of 0.02 eV and a dipole correction. Structures were converged on r²SCAN+rVV10's own forces, to 0.03 eV/Å unless a doubt says otherwise, by our optimiser, in which a learned potential only chooses the next point. Each energy is then a single point with a search for lower electronic states, magnetic ones included. The values in HSE06-D3(BJ), rev-vdW-DF2, RPBE and ωB97M-V are such single points on r²SCAN+rVV10's structures, and not those methods' own minima or saddles. RPBE has no dispersion term, so can put a state that dispersion binds, as it does a large adsorbed molecule, far too high.", "search": "Each slab was relaxed by DFT from the built lattice, with no search for rebuilt forms, so a lower form may exist."}, "known_errors": ["This sort of step missed our check against measurements. Against 6 measured segregation enthalpies on Si(001) and Ge(001), r²SCAN+rVV10 was off by 0.29 eV on average (53% of their mean size), and too low in 4. On the same structures the error was 0.30 eV (53%) in HSE06-D3(BJ), 0.26 eV (47%) in rev-vdW-DF2, 0.28 eV (51%) in RPBE. Of 9 differences over 0.3 eV between those cases, r²SCAN+rVV10 had the right sign in 8, and was off by 0.39 eV (72%) on average. The references are all one laboratory's, from growth that may not have reached equilibrium, and no compound was checked.", "On our structures, mostly of non-metals, VASP's single points repeated 133 of r²SCAN+rVV10's barriers to 0.008 eV on average (1% of their mean size), and 159 reaction energies to 0.012 eV (1%). A finer k-mesh moved such values by under 0.01 eV on average (under 1%), and by 0.17 eV at most.", "Segregation energies can depend more on the k-mesh than that average, where the dopant gives a carrier. A dopant can also give its carrier to the surface's own states, and its energy then needn't have levelled off by the deep reference's layer.", "Energies are electronic ones, extrapolated to no smearing, with no zero-point, thermal or entropy terms and no spin–orbit coupling. They hold for this slab and coverage, and the slab's size wasn't varied for this case."], "values": [{"quantity": "segregation energy to an adatom's place", "definition": "The neutral slab's energy with the In atom there, less that with it in the sixth atomic layer, so it's negative where the shallower site is favoured. There is one In atom to 105 Å² of the face, so neither state is the dilute bulk's. Where a layer has several such sites, the lowest counts.", "eV": {"r²SCAN+rVV10": -1.07, "HSE06-D3(BJ)": -0.88, "rev-vdW-DF2": -1.18, "RPBE": -1.24}, "agreement": "The slab's 3 methods with dispersion agree on the sign, and span 0.30 eV, or 28% of r²SCAN+rVV10's value. RPBE, without dispersion, has the same sign as r²SCAN+rVV10."}, {"quantity": "segregation energy to the second atomic layer", "definition": "As for the value before, at this site.", "eV": {"r²SCAN+rVV10": -1.12, "HSE06-D3(BJ)": -1.13, "rev-vdW-DF2": -1.01, "RPBE": -1.01}, "agreement": "The slab's 3 methods with dispersion agree on the sign, and span 0.12 eV, or 11% of r²SCAN+rVV10's value. RPBE, without dispersion, has the same sign as r²SCAN+rVV10."}, {"quantity": "segregation energy to the fourth atomic layer", "definition": "As for the value before, at this site.", "eV": {"r²SCAN+rVV10": -0.05, "HSE06-D3(BJ)": -0.05, "rev-vdW-DF2": -0.05, "RPBE": -0.05, "ωB97M-V": -0.07}, "agreement": "The slab's 4 methods with dispersion agree on the sign, and span 0.02 eV. RPBE, without dispersion, has the same sign as r²SCAN+rVV10."}], "states": {"about": "All of these are r²SCAN+rVV10's, unless a key names another method. An atom's number is its place in the cell, and a bonded neighbour is any atom within about 1.3 times the sum of the covalent radii, which at a saddle can be a mere contact. A slab's gap and edges are those of the whole thin slab at its k-points, surface states and underside included, so they aren't the material's own. Those points omit Γ, so they can overstate even the slab's gap, and serve only to compare states. The dipole is the whole cell's, and is positive where its positive end is on top.", "each": [{"state": "In in an adatom's place", "formula": "Ga₆₂InN₆₃H₁₈", "forms_relaxed_by_dft": 1, "bonded_neighbours_Å": {"In143": "N5 2.21, N8 2.21, N10 2.21"}, "bader_charges_e": {"In143": 1.24}, "gap_eV": {"r²SCAN+rVV10": 0.52, "HSE06-D3(BJ)": 0.94}, "band_edges_from_the_vacuum_eV": {"r²SCAN+rVV10": {"highest_filled": -4.78, "lowest_empty": -4.27}, "HSE06-D3(BJ)": {"highest_filled": -4.82, "lowest_empty": -3.88}}, "dipole_e_Å": -0.06, "positions_Å": "N5 1.87 3.24 19.29; N8 4.51 4.77 19.29; N10 1.87 6.29 19.29; In143 2.75 4.77 20.62"}, {"state": "In in the second atomic layer", "formula": "Ga₆₂InN₆₃H₁₈", "forms_relaxed_by_dft": 2, "bonded_neighbours_Å": {"In15": "N5 2.12, N3 2.12, N1 2.12, N27 2.30"}, "bader_charges_e": {"In15": 1.66}, "gap_eV": {"r²SCAN+rVV10": 1.19, "HSE06-D3(BJ)": 1.78}, "band_edges_from_the_vacuum_eV": {"r²SCAN+rVV10": {"highest_filled": -4.86, "lowest_empty": -3.67}, "HSE06-D3(BJ)": {"highest_filled": -4.97, "lowest_empty": -3.19}}, "dipole_e_Å": -0.08, "positions_Å": "N1 1.97 -0.23 19.40; N3 -1.19 1.59 19.40; N5 1.97 3.41 19.40; In15 0.92 1.59 19.10; N27 0.92 1.59 16.80"}, {"state": "In in the fourth atomic layer", "formula": "Ga₆₂InN₆₃H₁₈", "forms_relaxed_by_dft": 2, "bonded_neighbours_Å": {"In41": "N31 2.10, N30 2.10, N53 2.12, N27 2.13"}, "bader_charges_e": {"In41": 1.58}, "gap_eV": {"r²SCAN+rVV10": 1.22, "HSE06-D3(BJ)": 1.85}, "band_edges_from_the_vacuum_eV": {"r²SCAN+rVV10": {"highest_filled": -5.0, "lowest_empty": -3.79}, "HSE06-D3(BJ)": {"highest_filled": -5.16, "lowest_empty": -3.31}}, "dipole_e_Å": -0.18, "positions_Å": "N27 0.83 1.44 16.96; N30 3.82 3.17 16.69; N31 0.84 4.89 16.69; In41 1.81 3.13 16.09; N53 1.83 3.17 13.97"}, {"state": "In in the sixth atomic layer", "formula": "Ga₆₂InN₆₃H₁₈", "forms_relaxed_by_dft": 2, "bonded_neighbours_Å": {"In66": "N52 2.10, N78 2.11, N53 2.11, N56 2.11"}, "bader_charges_e": {"In66": 1.58}, "gap_eV": {"r²SCAN+rVV10": 1.2, "HSE06-D3(BJ)": 1.81}, "band_edges_from_the_vacuum_eV": {"r²SCAN+rVV10": {"highest_filled": -4.99, "lowest_empty": -3.79}, "HSE06-D3(BJ)": {"highest_filled": -5.12, "lowest_empty": -3.31}}, "dipole_e_Å": -0.17, "positions_Å": "N52 4.66 1.46 14.13; N53 1.67 3.16 14.18; N56 4.68 4.90 14.18; In66 3.66 3.19 13.49; N78 3.67 3.18 11.39"}]}, "run_times": ["r²SCAN+rVV10 relaxation in our DFT code, with the learned potential PET-MAD choosing the steps, 7 runs (144 atoms): 87 to 627 s each on 16 vCPUs (AMD EPYC, Intel Xeon).", "r²SCAN+rVV10 single point in our DFT code, with a search for lower electronic states, 7 runs (144 atoms): 146 to 446 s each on 16 vCPUs (AMD EPYC, AMD EPYC 9755, Intel Xeon).", "rev-vdW-DF2 single point in our DFT code, with a search for lower electronic states, 4 runs (144 atoms): 141 to 237 s each on 16 vCPUs (AMD EPYC, Intel Xeon).", "RPBE single point in our DFT code, with a search for lower electronic states, 4 runs (144 atoms): 151 to 509 s each on 16 vCPUs (AMD EPYC, Intel Xeon).", "HSE06-D3(BJ) single point in our DFT code, with a search for lower electronic states, 4 runs (144 atoms): 1,390 to 2,232 s each on 16 vCPUs (AMD EPYC, AMD EPYC 9755, Intel Xeon).", "ωB97M-V single point in our DFT code, with a search for lower electronic states, 2 runs (144 atoms): 4,679 to 5,067 s each on 16 vCPUs (Intel Xeon 6975P-C)."]}